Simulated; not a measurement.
{"formula": "Np2O(PO4)2", "space_group": "Cmce", "property": "relaxed structure and formation energy", "method": {"name": "r²SCAN+U (U = 1 eV on Np)", "program": "dft", "known_error": "On 18 oxides and halides of Np and Pu in our tests, each left out of the fit of its elements' energies, it missed measured formation enthalpies by 0.04 eV per atom on average, but, partly against estimated enthalpies, it put some halides 0.05 to 0.27 too low."}, "notes": ["A learned potential took the relaxation's first steps, and DFT finished it. No distortion of lower symmetry was looked for, except any that an order of spins or orbitals brings, so the crystal may be unstable against one.", "The values with spin–orbit coupling rest on a further run, with no atom moved and the spins started along c. All the others leave it out.", "The hull is built from a list of measured and predicted phases of these elements, in the same method. Most of those were relaxed by a learned potential and then loosely by DFT, which in a few left the potential's cell as it was.", "The energies of the metals with a U, and of O₂, F₂ and Cl₂, each have a shift that is fitted to measured formation enthalpies.", "A label such as O1 counts that element's sites, in the structure's order.", "The formation energy is relative to Np's fitted energy, black P (measured enthalpies usually start from red P or else from white P, which lies higher) and O₂'s fitted energy.", "Our list of phases has no other structure of this formula, so none was compared.", "The moments on neptunium are the spins alone, without the orbital moment, which opposes the spin and is usually as large or larger. The real moments on neptunium, and their order, may be quite different, or they may vanish.", "Neptunium has no stable isotope, so this crystal is radioactive.", "The formation energy isn't corrected for spin–orbit coupling.", "In our tests on NpO₂ and PuO₂, the gap in r²SCAN+U was 0.9 to 1.4 eV too narrow (against the measured gaps in McCleskey et al., J. Appl. Phys. 113, 013515, 2013).", "r²SCAN+U can choose the wrong magnetic order, or give one to a crystal that really has none."], "caution": "Some of these results are doubtful; see the notes after them.", "values": {"formation_energy_eV_per_atom": -3.08, "energy_above_hull_meV_per_atom": 0, "band_gap_eV": 2.25, "gap_is_direct": true, "least_direct_gap_eV": 2.25, "density_g_per_cm3": 5.59, "volume_Å3_per_atom": 15.55, "magnetic_order": "antiferromagnetic", "kind_of_order_is_decided_in_this_method": true, "net_moment_μB_per_formula_unit": 0.0, "band_gap_with_spin_orbit_eV": 2.15, "dimensions_of_bonding": 3, "is_polar": false, "nearest_neighbours_Å": {"P–O": 1.51, "Np–O": 2.08}, "neighbours": {"Np": "7 O at 2.08 to 2.49 Å [distorted NpO₇ pentagonal bipyramid]", "P": "4 O (1 at 1.51, 1 at 1.52 and 2 at 1.56 Å)", "O1": "2 Np at 2.08 Å (180° apart)", "O2": "1 P at 1.52 Å and 1 Np at 2.24 Å", "O3": "1 P at 1.51 Å and 1 Np at 2.23 Å", "O4": "1 P at 1.56 Å and 2 Np at 2.35 and 2.49 Å"}, "lowest_mixture_of_other_formulas": [{"formula": "NpP2O7", "space_group": "P2_1/c", "share_of_atoms": 0.769, "formation_energy_eV_per_atom": -2.881, "structure_is_by_analogy": true}, {"formula": "NpO2", "space_group": "Fm-3m", "share_of_atoms": 0.231, "formation_energy_eV_per_atom": -3.662, "structure_is_from": "the Materials Project"}], "energy_above_that_mixture_meV_per_atom": -18}, "structure": {"cell": {"a": 7.054, "b": 9.102, "c": 12.595}, "sites": [["Np", "8f", 0, 0.2066, 0.0697], ["P", "8f", 0, 0.1058, 0.3581], ["O", "4a", 0, 0, 0], ["O", "8f", 0, 0.0597, 0.625], ["O", "8f", 0, 0.1408, 0.2406], ["O", "16g", 0.1696, 0.1794, 0.4166]], "relaxed_in": "r²SCAN+U (U = 1 eV on Np)", "before_relaxation": {"source": "a guess, made by putting other elements into another crystal's structure, and relaxing or resizing it with learned potentials", "space_group": "Cmce", "cell": {"a": 7.052, "b": 8.986, "c": 12.623}, "sites": [["Np", "8f", 0, 0.2066, 0.0706], ["P", "8f", 0, 0.108, 0.3576], ["O", "4a", 0, 0, 0], ["O", "8f", 0, 0.0585, 0.622], ["O", "8f", 0, 0.1378, 0.24], ["O", "16g", 0.1696, 0.1832, 0.4146]]}}, "notes_on_the_results": {"notes": ["Through its 7 O, Np shares edges with 2 Np and 1 P, and corners with 1 Np and 4 P. Through its 4 O, P shares an edge with 1 Np, and corners with 4 Np.", "The relaxed crystal is itself among the listed phases, one built by analogy with a form of U₂P₂O₉.", "In rougher runs, whose k-points may differ, another magnetic order lies only 1.4 meV per Np above the one that is given, and has a gap in r²SCAN+U that is about 0.3 eV narrower.", "Occupations of the f shells' natural orbitals, out of 1 for each spin, with U = 1 eV on Np: Np, majority 1.00, 0.99 × 2, 0.16, 0.08 × 2, 0.02 and minority 0.12, 0.07 × 2, 0.05, 0.03, 0.02, 0.01. These 5f orbitals are found without spin–orbit coupling, which would mix them, so the real states are combinations of them.", "The electrons with a U may settle in several states, and this is the lowest that a search found in this cell.", "The band gap is direct, at the zone-boundary point k = (0, 0, 0.5). The valence bands are as high at a point near k = (0.15, 0.01, 0.5), to within 0.01 eV. Here k is in the reciprocal axes of the conventional cell."]}, "run_times": {"relaxation_and_ground_state": ["The learned potential PET-OMat, first guess at the structure, which DFT may not use (26 atoms): 10 s on 4 vCPUs (AMD EPYC).", "r²SCAN+U single point, 9 runs (26 atoms): from 39 s (24 k-points, light settings) to 3.0 min (32 k-points, spin-polarised) on 4 vCPUs (Intel Xeon), summing to 15 min.", "r²SCAN+U single point, 11 runs (spin-polarised): from 25 s (26 atoms, 24 k-points, light settings) to 2.1 min (26 atoms, 96 k-points) on 16 vCPUs, summing to 11 min.", "r²SCAN+U search for the lowest filling of the orbitals, 2 runs (26 atoms, 8 k-points, spin-polarised, light settings): 35 to 54 s each on 4 vCPUs (Intel Xeon).", "r²SCAN+U relaxation (26 atoms, 32 k-points, spin-polarised, 8 steps): 3.1 min on 16 vCPUs (Intel Xeon).", "r²SCAN+U single point with band energies, 3 runs (26 atoms, spin-polarised): from 63 s (18 k-points, bands at 13 k-points) to 3.1 min (96 k-points, bands at 55 k-points) on 16 vCPUs (Intel Xeon), summing to 6.0 min.", "r²SCAN+U+SOC single point with band energies (26 atoms, 18 k-points, bands at 13 k-points): 7.1 min on 16 vCPUs (Intel Xeon).", "Together these used 8.5 vCPU-hours."]}}